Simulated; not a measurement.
{"property": "migration barrier of a dopant or an impurity", "host": "BAs", "host_structure": "zinc-blende", "guest": "Mn", "defect": "interstitial Mn", "charge": 1, "unpaired_electrons": 4, "choice_of_charge": "A rough first look in r²SCAN tried the charges +3, +2, +1 and 0, and set aside +3, for which it had no lowest form that held its carriers. This one was taken as the lowest of the rest over part of the gap. It needn't be the stable one at a given Fermi level.", "definition": "The highest point of the lowest path that was found on which the guest can travel without end in at least one direction, counted from the defect's lowest form (a form is a relaxed local minimum), at a fixed charge and spin. As for diffusion in equilibrium, the path needn't pass through that form, though a guest that starts there has to get out of it first. The guest may take a host atom's site while that atom stays beside it (within 3.3 Å for the lowest form, unless the path has a lower one, and about 4.7 Å on the way, or 0.3 Å more in the larger cell). It leaves out the energy to form the defect, and any trapping at others.", "method": "Plane-wave PAW DFT in our DFT code, on the host's r²SCAN lattice, with the supercell fixed and all atoms free. Forms were relaxed from many starts and joined by climbing-image elastic bands, in r²SCAN at 420 eV, in 64 sites with 2×2×2 k-points. The search then went on from its low forms and hops in 216 sites with one mean-value k-point. In all it took 123 relaxations and 82 bands in r²SCAN. r²SCAN's barrier is from single points on the deciding structures, at 520 eV with 2×2×2 k-points. HSE06's adds to each of those the change from r²SCAN to HSE06 in the 64-site cell, where both relaxed the forms and the bands. HSE06 had no search of its own. The number of unpaired electrons was held, and a path on which it changes could be lower. A charged cell has a uniform background, and no correction, which would nearly cancel in a barrier. There is no zero-point, thermal, spin–orbit or added dispersion term.", "known_errors": "Against measured barriers of interstitials, r²SCAN missed 13 in covalent semiconductors, mostly silicon, by 0.11 eV on average (at worst 0.75 too low); 5 of H, Li and He in TiO₂, SnO₂ and In₂O₃ by 0.42 eV on average (at worst 1.15 too low); and 10 loosely measured ones, most in nitrides, by 0.43 eV on average (at worst 1.15 too low). HSE06 did about as well. None was of a halogen or in HfO₂, ZrO₂ or Al₂O₃, and a measured barrier can include trapping or be along a harder direction. The search can miss a lower form or path. A second one, with other random starts and twice the effort, moved 3 of 97 barriers by over 0.1 eV. VASP, on the same structures, came within 0.02 eV of 18 r²SCAN barriers of closed-shell defects in hosts with a gap, on average, and 0.11 at worst.", "migration_barrier_eV": {"r2SCAN": 1.56, "HSE06": 1.54}, "r2SCAN_barrier_is_for_travel": "in all three dimensions", "directions": {"about": "These are r²SCAN's as relaxed, and those by extent count from form A. Directions and planes are in the conventional cell, and stand for their equivalents, which together may span more dimensions than one path does. All but the lowest had a lighter search, and so are upper bounds.", "r2SCAN_barriers_by_extent_of_travel_eV": {"in all three dimensions": 1.6}}, "path": {"about": "Structures and energies here are r²SCAN's as relaxed, before the final single points, and energies count from form A. A letter stands for all of a form's copies by symmetry, and a hop may be taken either way. Up to five of the lowest forms are listed, with those on the path. Other atoms than those named may lie well off their sites.", "forms": {"A": {"r2SCAN_energy_eV": 0.0, "is": "Mn between the sites. Nearest to the guest are 4 B at 2.08 to 2.15 Å and 6 As at 2.48 to 2.52 Å."}, "B": {"r2SCAN_energy_eV": 1.51, "is": "Mn between the sites. Nearest to the guest are 1 B at 2.05 Å, 4 As at 2.19 to 2.40 Å and 4 B at 2.49 to 2.50 Å."}, "C": {"r2SCAN_energy_eV": 1.53, "is": "Mn between the sites. Nearest to the guest are 4 As at 2.24 to 2.26 Å and 6 B at 2.38 to 2.48 Å."}}, "hops": [{"hop": 1, "between": ["A", "B"], "largest_moves": "Mn by 1.9 Å", "r2SCAN_energies_along_it_eV": [0.0, 0.24, 1.13, 1.6, 1.5], "is_the_highest": true, "its_moments_or_occupations_change_on_the_way": true}], "a_sequence_of_hops_that_repeats": [1, 1], "at_the_highest_saddle": "Nearest to the guest are 1 B at 2.00 Å, 3 As at 2.20 to 2.32 Å and 2 B at 2.26 Å."}, "other_spins_with_energies_over_this_lowest_form": [{"unpaired_electrons": 2, "lowest_form_eV": {"r2SCAN_in_the_smaller_cell": 0.52}, "top_of_its_path_eV": {"r2SCAN_in_the_smaller_cell": 2.28}}, {"unpaired_electrons": 0, "is_a_closed_shell": true, "lowest_form_eV": {"r2SCAN_in_the_smaller_cell": 0.41}, "top_of_its_path_eV": {"r2SCAN_in_the_smaller_cell": 3.28}}], "r2SCAN_as_relaxed_by_sites_in_the_supercell_eV": {"64": 1.62, "216": 1.6, "64, for the larger cell's form and saddle": 1.62}, "structures": {"about": "The cells are the host's r²SCAN ones. The atoms are those within 4.5 Å of the guest, in Å from it, as r²SCAN relaxed them. The saddle needn't lie beside the lowest form.", "space_group": "F-43m (216)", "conventional_cell_ang": [[4.784, 0.0, 0.0], [0.0, 4.784, 0.0], [0.0, 0.0, 4.784]], "supercell_ang": [[0.0, -14.351, 0.0], [-14.351, 0.0, 0.0], [0.0, 0.0, -14.351]], "lowest_form": ["Mn 0.00 0.00 0.00", "B -1.20 1.20 -1.20", "B 1.23 -1.23 -1.26", "B 1.23 1.26 1.24", "B -1.26 -1.23 1.23", "As 2.48 -0.01 0.01", "As 0.01 -2.49 0.01", "As 0.01 -0.01 2.49", "As 0.03 -0.03 -2.51", "As 0.03 2.51 0.03", "As -2.51 -0.03 0.03", "B 3.62 1.21 -1.20", "B -1.21 -3.62 -1.20", "B -1.21 1.21 3.62", "B -1.21 -1.23 -3.62", "B -1.21 3.62 1.23", "B 1.23 1.21 -3.62", "B 1.23 3.62 -1.21", "B -3.62 -1.23 -1.21", "B -3.62 1.21 1.23", "B 3.62 -1.22 1.22", "B 1.22 -3.62 1.22", "B 1.22 -1.22 3.62", "As -2.39 2.39 -2.39", "As 2.40 2.39 -2.39", "As -2.39 -2.40 -2.39", "As -2.39 2.39 2.40", "As 2.40 -2.40 2.41", "As 2.42 -2.43 -2.41", "As 2.42 2.41 2.43", "As -2.41 -2.43 2.43"], "highest_saddle": ["Mn 0.00 0.00 0.00", "B -0.23 -0.50 1.92", "As -1.84 1.07 0.53", "As 1.07 -1.86 0.65", "B -0.40 2.12 -0.65", "B 2.13 -0.45 -0.60", "As 0.89 0.88 -1.95", "As -1.51 -1.55 -1.79", "B -2.80 -0.33 -0.63", "B -0.30 -2.82 -0.60", "B -0.33 -0.37 -3.05", "As 0.90 0.80 3.02", "B 2.05 2.00 1.78", "As 0.85 3.22 0.59", "As 3.27 0.81 0.60", "As -1.52 -1.60 3.01", "B -2.84 2.13 1.88", "As -1.56 3.27 -1.86", "As 3.29 -1.59 -1.83", "B 2.20 -2.90 1.90", "B 2.12 2.07 -3.04", "As -3.92 -1.56 0.60", "B -2.71 -2.76 1.78", "As -1.52 -3.98 0.60", "As -3.96 0.84 -1.85", "As 0.88 -3.99 -1.82"]}, "warnings_in_any_run_including_those_set_aside": {"cutoff_below_recommended": "The cutoff of 420 eV is below the recommended 500 eV.", "changed_orbitals": "An atom's p, d or f electrons moved to other orbitals or atoms between two SCF runs.", "neb_electronic_states": "The barrier may be based on energies from two different electronic states.", "neb_end_point": "The last end point is at least 1.411 eV higher than another geometry on the same side of the energy maximum, so the barrier from this end point is underestimated.", "barrier_in_doubt": "The path is highest at an end point, so it has no barrier, to the accuracy of force_tolerance."}, "run_times": ["a first look at one charge, with several r²SCAN relaxations side by side, in our DFT code (65 atoms): 1,382 s on 16 vCPUs (AMD EPYC).", "a stretch of the search, which is many r²SCAN relaxations and elastic bands, in our DFT code, 9 runs (65 atoms): 4,036 to 7,960 s each on 16 vCPUs (AMD EPYC, Intel Xeon).", "r²SCAN single point, in our DFT code, 12 runs (65 atoms): 21 to 191 s each on 16 vCPUs (AMD EPYC, Intel Xeon).", "a stretch of the search, which is many r²SCAN relaxations and elastic bands, in our DFT code (217 atoms): 2,899 s on 32 vCPUs (AMD EPYC).", "r²SCAN single point, at the higher cutoff and on the finer mesh, in our DFT code, 2 runs (217 atoms): 483 to 488 s each on 16 vCPUs (AMD EPYC).", "relaxations in r²SCAN and then in HSE06, in our DFT code (65 atoms): 710 s on 16 vCPUs (AMD EPYC).", "elastic bands in r²SCAN and then in HSE06, with their ends' relaxations, in our DFT code (65 atoms): 1,071 s on 16 vCPUs (AMD EPYC).", "elastic bands in r²SCAN and then in HSE06, with their ends' relaxations, in our DFT code (65 atoms): 919 s on 32 vCPUs (AMD EPYC).", "HSE06 single point, in our DFT code (65 atoms): 226 s on 16 vCPUs (AMD EPYC)."]}